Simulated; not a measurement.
{"formula": "Sc2TiS4", "space_group": "C2/m", "property": "orbital make-up of the electronic states", "method": {"name": "r²SCAN, with Löwdin's projections of the states", "program": "our DFT code", "known_error": "In our tests on 61 crystals, our DFT code and VASP agreed within 0.05 eV on a centre and 1 point on a share nine times in ten, but another choice of orbitals often changes a share by 10 to 60% of itself, and typically moves a centre by 0.1 eV, or by 0.3 for an early metal's d and 0.7 for a metal's p."}, "notes": ["Our DFT code projects the states on free atoms' orbitals, made orthogonal by Löwdin's method, and our own script averages over energy, so counts and shares are approximate.", "A shell's centre is the mean energy of the middle 80% of its filled states, over all its element's atoms, and its marks are the means around their 10% and 90% points. Its count includes its share of the bonds, so a formally empty shell has one too.", "Energies are from the valence-band top, and states are counted down to −17 eV. A shell may have gaps between its marks, so its centre is a mean and needn't be a level. Weight in a distant band can pull a mark far out, and the centre too.", "The shares of the highest filled and the lowest empty state are means over any states that are degenerate with them. Those within 0.3 eV can differ, since a flatter band nearby can outweigh that state.", "The rest of the states lies in shells that aren't named, such as most elements' outer s, or in no orbital, as between the atoms. Most metals' empty p shells aren't projected on, so their neighbours' counts and shares take in part of that weight.", "The d shell of Sc is wide enough to take in part of the neighbours' states, so its weight in the filled states can be too high.", "The remaining notes are on the crystal's structure and ground state.", "r²SCAN can choose the wrong magnetic order, or give one to a crystal that really has none."], "caution": "The crystal's structure or ground state is in some doubt; see the notes after the results.", "structure": {"cell": {"a": 13.481, "b": 3.652, "c": 6.449, "beta": 119.24}, "sites": [["Sc", "4i", 0.2645, 0, 0.2524], ["Ti", "2a", 0, 0, 0], ["S", "4i", 0.1206, 0, 0.8025], ["S", "4i", 0.3691, 0, 0.7181]], "relaxed_in": "r²SCAN", "starting_structure": "a calculated one from the Alexandria database"}, "values": {"filled_shells": {"Sc 3d": {"electrons_per_atom": 1.7, "centre_eV": null, "lower_mark_eV": null, "upper_mark_eV": -1.3}, "Ti 3d": {"electrons_per_atom": 2.7, "centre_eV": -2.28, "lower_mark_eV": -6.8, "upper_mark_eV": -0.2}, "S 3p": {"electrons_per_atom": 4.8, "centre_eV": -4.07, "lower_mark_eV": -5.6, "upper_mark_eV": -2.7}}, "shares_within_0.3_eV_of_the_valence_band_top_percent": {"Ti 3d": 75, "Sc 3d": 13, "S 3p": 9, "the rest": 3}, "shares_within_0.3_eV_of_the_conduction_band_bottom_percent": {"Sc 3d": 46, "Ti 3d": 43, "S 3p": 5, "the rest": 6}, "shares_of_the_highest_filled_state_percent": {"Ti 3d": 74, "S 3p": 14, "Sc 3d": 10, "the rest": 3}, "shares_of_the_lowest_empty_state_percent": {"Sc 3d": 71, "Ti 3d": 14, "S 3p": 6, "the rest": 8}}, "ground_state": {"method": "r²SCAN", "program": "our DFT code", "energy_above_hull_meV_per_atom": 56, "magnetic_order": "antiferromagnetic"}, "notes_on_the_results": {"notes": ["Part of Sc 3d lies far down, among the s bands, which pull its lower mark down to −10.5 eV, and can pull its centre too, which comes out at −4.17 eV, so neither is given as a value.", "The remaining notes are on the crystal's structure and ground state.", "Without a U, the gap in r²SCAN of a compound with moments on an open d shell can be several times too narrow."]}, "run_times": {"this_property": ["Our DFT code, r²SCAN single point with density of states (14 atoms, 5×5×5 k-mesh, 800-point k-mesh for the density of states, spin-polarised): 87 s on 16 vCPUs (AMD EPYC)."]}}